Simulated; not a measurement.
{"formula": "CaPbF6", "space_group": "Fm-3m", "property": "point defect", "of": {"defect": "Nb on Pb's site"}, "method": {"name": "r²SCAN supercell at one k-point, searched from several starting structures in PBEsol, corrected for its size, and set against HSE06's band edges", "program": "VASP 6.6.1, with our DFT code for the band edges and the permittivity, and pydefect 0.10.1 for the correction", "known_error": "Twenty donors' levels were 0.15 eV from measured ones on average, but the seven deeper than 0.1 eV were 0.4 off and the worst 1.4; formation energies were 0.5 eV off for Schottky and Frenkel pairs, nearly all in halides, and a like calculation of neutral oxygen vacancies was 0.8 eV off."}, "notes": ["Only the nearest neighbours are listed, so longer bonds may be left out.", "The remaining notes are on the crystal's structure and ground state.", "The gap of a halide in r²SCAN is typically 25 to 35% too narrow, by our tests."], "caution": "Some of these results are doubtful; see the notes after them.", "values": {"stable_charges": null, "transition_levels": null}, "structure": {"cell": {"a": 8.622}, "sites": [["Ca", "4a", 0, 0, 0], ["Pb", "4b", 0.5, 0.5, 0.5], ["F", "24e", 0.2603, 0, 0]], "relaxed_in": "r²SCAN", "starting_structure": "a calculated one from the Materials Project"}, "ground_state": {"method": "r²SCAN", "program": "our DFT code", "energy_above_hull_meV_per_atom": 8, "magnetic_order": "none"}, "notes_on_the_results": {"notes": ["Charges from +1 to −3 were calculated, in a supercell of 48 atoms whose images lie 10.6 Å apart. There, at one mean-value k-point, away from Γ, VASP relaxed 16 defect structures with PBEsol, and then, with r²SCAN, the best at each charge that the defect held. A relaxation stops, often at its first step in the second functional, once it is predicted to gain under 4 meV more in the first or 8 meV in the second, and that gain is counted. One that runs out of steps may have up to 50 meV left. The size correction (after Kumagai and Oba) uses a static permittivity of 5.1.", "The band edges are HSE06's, by our DFT code, 6.0 eV apart. Aligned by the mean electrostatic potential, HSE06's valence-band top lies 1.12 eV below r²SCAN's, and its conduction-band bottom 0.37 eV above r²SCAN's, whose gap is 4.49 eV with the supercell's settings. These values leave out spin–orbit coupling, which widens the ground state's gap by 0.02 eV. Unless it is said below, a deep level stays put while those edges move, so its depth changes by that edge's shift.", "The defect's levels aren't settled, since at a charge of −1 a run didn't finish or didn't settle, and at a charge of −2 and −3 the whole cell rearranged. Started from the same rearrangement, the perfect supercell gains nothing that matters in PBEsol, so the rearrangement is the defect's own, and reaches too far for this cell.", "The study goes on without counting those runs of the defect, so none of the numbers below is settled. That leaves no calculated state at a charge of −2 and −3, though one there may be stable. It may lie far lower, so any formation energy below may be far too high, and any charge beyond those that were calculated is a guess. As the Fermi level rises through the gap, the defect's charge goes from +1 to 0. (+1/0) lies 3.91 eV above the valence-band top and 2.08 eV below the conduction-band bottom: its electron traps itself on a single Pb (one with 6 F neighbours). That comes from the closed shell's own orbital, counted from the band edge, which avoids the self-interaction that spreads such a carrier. This level moves with that edge, so HSE06's shift is no part of its depth. In our tests an electron that spreads this far over its neighbours came out up to 1 eV deeper than in HSE06, where that charge often wasn't stable.", "At a charge of +1, it has 6 F at 1.94 Å, where Pb had 6 F at 2.07 Å. At a charge of 0 the defect has the trapped electron. 40% of its orbital is on one Pb, with 56% in all on six F nearby. The Pb's 6 bonds to F, of 2.07 Å, lengthen by 0.14 Å.", "Formation energy, not settled: 0.96 eV with the Fermi level in mid-gap (−2.03 eV at the valence-band top and 1.87 eV at the conduction-band bottom), with chemical potentials, counted from the elements at 0 K, of −14.93 eV for Nb and −6.11 eV for Pb, in equilibrium with solid PbF₄ from OQMD, solid Ca₅Pb₃F₂₂ (structure by analogy), solid PbF₃ from our own calculations and solid CaNbF₇ from our own calculations. By these energies the crystal can't form from F₂ at 1000 K and 1 bar (−1.09 eV for F), so, of the growths that its competing phases allow, the one that needs the least of that gas is taken, whether or not it is the best. Where the energy is below zero, the defect would form until it had moved the Fermi level. These energies put the crystal 8 meV per atom above its competing phases of other formulas, which is within the functional's error, so it is taken as level with them, which narrows the chemical potentials' range or fixes them.", "At a charge of 0 the defect can capture a hole from the valence-band top, which frees 3.91 eV. Its luminescence isn't settled, since its levels aren't, so these numbers are only for information. The atoms then move, by 2.6 amu^½ Å in mass-weighted distance, and give 1.60 eV to phonons, so the emission peaks at 2.31 eV. Of that relaxation, 0.50 eV is the correction for the cell's size, mostly for the ions' polarisation beyond it. The motion and its forces are only those within the cell. By the forces that set off that motion, the phonons' mean energy is 61 meV, and so the Huang–Rhys factor is 26. That makes the band 0.74 eV wide at half its height in the cold, and 0.81 eV at 300 K. The two states' parabolas cross 0.83 eV up, which is the classical barrier to capture without light. Any error in HSE06's gap passes into these energies.", "At a charge of −1, −2 and −3 at least one starting structure didn't settle, or rearranged the whole cell, and is left out. Where Nb has a partly filled d or f shell, its levels are less sure, since r²SCAN misplaces such a shell. At a charge of −1 the extra electrons spread widely from each of the search's usual starting structures that settled in PBEsol, whose conduction band lies too low. So three distorted starting structures were relaxed again at a k-point where that band lies 0.14 eV higher. None gave a settled structure with those electrons localised in the gap. A DX centre isn't ruled out.", "These further numbers aren't settled. States at a charge of −2 and −3 aren't counted, since the whole cell rearranged. If they are counted, then by r²SCAN's own states, at +1, −1, −2 and −3, without the trapped one, (+1/−2) lies 0.63 eV below the conduction-band bottom, and the uncounted state at a charge of −3 misses being stable by 0.72 eV.", "Another form of this crystal is 4 meV per atom lower, so this one may be unstable to a distortion that this supercell can't hold."]}, "run_times": {"this_property": ["Our DFT code, HSE06 single point with band energies (8 atoms, 3×3×3 k-mesh, bands at 2 k-points): 14 s on 16 vCPUs (AMD EPYC).", "Our DFT code, r²SCAN single point with band energies (8 atoms, 5×5×5 k-mesh, bands at 4 k-points): 5 s on 4 vCPUs (AMD EPYC).", "Our DFT code, r²SCAN DFPT Γ-point phonons, permittivity and Born charges with their ground state (8 atoms, 4×4×4 k-mesh, further k-points of its own for the field's response): 27 s on 4 vCPUs (AMD EPYC).", "pydefect, finite-size charge corrections, 21 runs: 1 to 3 s each on 4 vCPUs, summing to 47 s.", "Its runs, timed or not, include those on the perfect crystal, and any on an element, but not those behind its hull of competing phases."]}}